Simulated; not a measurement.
{"formula": "Y4Pt3Zn", "space_group": "Pmm2", "property": "Bader charges", "method": {"name": "r²SCAN, with Bader's analysis of the density", "program": "our DFT code", "known_error": "In our tests on over 100 crystals, our DFT code's and VASP's mean charges of an element differed by 0.01 e in the median, and by about 0.3 e at most, in perchlorates, where our DFT code's match a calculation with all the electrons."}, "notes": ["Sites are numbered by element in the order of the structure's list, and are given only where an element's atoms differ by 0.05 e or more.", "A Bader charge is not an oxidation state: in a salt it's usually smaller, and in an alloy it also counts how the atoms share the space.", "Our own script averages the atoms' charges, and gives any maximum of the density on a bond between two like atoms of a non-metal or metalloid to those atoms.", "Electrons between the atoms, as in an electride, count as an atom's unless the density has a maximum there.", "The values leave out spin–orbit coupling."], "structure": {"cell": {"a": 3.796, "b": 4.451, "c": 10.613}, "sites": [["Y", "1a", 0, 0, 0], ["Y", "1b", 0, 0.5, 0.2865], ["Y", "1c", 0.5, 0, 0.5027], ["Y", "1d", 0.5, 0.5, 0.7721], ["Pt", "1a", 0, 0, 0.7283], ["Pt", "1b", 0, 0.5, 0.5532], ["Pt", "1c", 0.5, 0, 0.2147], ["Zn", "1d", 0.5, 0.5, 0.0662]], "relaxed_in": "r²SCAN", "starting_structure": "a calculated one from the Alexandria database"}, "values": {"mean_charges_e": {"Y": 1.69, "Pt": -1.91, "Zn": -1.03}, "charges_of_unlike_sites_e": {"Y1": 1.62, "Y2": 1.69, "Y3": 1.74, "Y4": 1.71, "Pt1": -1.83, "Pt2": -1.81, "Pt3": -2.09}, "mean_basin_volumes_Å3": {"Y": 15.9, "Pt": 30.4, "Zn": 24.6}}, "ground_state": {"method": "r²SCAN", "program": "our DFT code", "energy_above_hull_meV_per_atom": 0, "magnetic_order": "none"}, "run_times": {"this_property": ["Our DFT code, r²SCAN single point with Bader charges (8 atoms, 504 k-points): 46 s on 4 vCPUs (AMD EPYC)."]}}